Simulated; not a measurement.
{"formula": "Cm2SnI2", "space_group": "P-3m1", "property": "relaxed structure and formation energy", "method": {"name": "r²SCAN+rVV10", "program": "dft", "known_error": "On compounds of Pa to Cm in our tests, with or without rVV10, it missed over 50 measured formation enthalpies by 0.07 to 0.08 eV per atom and 147 volumes by 2.2% on average."}, "notes": ["DFT took every step of the relaxation. No distortion of lower symmetry was looked for, except any that an order of spins or orbitals brings, so the crystal may be unstable against one.", "The values with spin–orbit coupling rest on a further run, with no atom moved and the spins started along c. All the others leave it out. With Pa to Cm we haven't tested the coupling's effect on the formation energy against measurement, and it can differ much between functionals and between programs.", "The hull is built from a list of measured and predicted phases of these elements, in the same method. Most of those were relaxed by a learned potential and then loosely by DFT, which in a few left the potential's cell as it was.", "In our tests the cohesive energies of Th to Cm missed by up to 1 eV per atom.", "The density takes Cm's mass number as 247.", "Nearly all the compounds of Cm from which the hull is built are copies of like elements' compounds, so a missing competing phase is likelier than usual.", "Curium has no stable isotope, so this crystal is radioactive.", "Its gap is called direct or indirect in the zone of the magnetic cell, which is twice as large as the crystal's primitive cell and folds its bands.", "r²SCAN+rVV10 can choose the wrong magnetic order, or give one to a crystal that really has none."], "caution": "Some of these results are doubtful; see the notes after them.", "values": {"formation_energy_eV_per_atom": -1.155, "energy_above_hull_meV_per_atom": 5, "cohesive_energy_eV_per_atom": 4.09, "band_gap_eV": 0.22, "gap_is_direct": true, "least_direct_gap_eV": 0.22, "density_g_per_cm3": 7.8, "volume_Å3_per_atom": 36.92, "magnetic_order": "antiferromagnetic", "kind_of_order_is_decided_in_this_method": true, "net_moment_μB_per_formula_unit": 0.0, "formation_energy_with_spin_orbit_eV_per_atom": -1.125, "band_gap_with_spin_orbit_eV": 0.17, "dimensions_of_bonding": 2, "is_polar": false, "nearest_neighbours_Å": {"Cm–Sn": 3.1, "Cm–I": 3.23}, "neighbours": {"Cm": "3 Sn at 3.10 Å and 3 I at 3.23 Å", "Sn": "6 Cm at 3.10 Å [octahedron]", "I": "3 Cm at 3.23 Å"}, "lowest_mixture_of_other_formulas": [{"formula": "CmI3", "space_group": "Cmcm", "share_of_atoms": 0.533, "formation_energy_eV_per_atom": -1.534, "structure_is_by_analogy": true}, {"formula": "Cm5Sn4", "space_group": "P4_12_12", "share_of_atoms": 0.36, "formation_energy_eV_per_atom": -0.734, "structure_is_by_analogy": true}, {"formula": "Cm5Sn3", "space_group": "I4/mcm", "share_of_atoms": 0.107, "formation_energy_eV_per_atom": -0.729, "structure_is_by_analogy": true}], "energy_above_that_mixture_meV_per_atom": 5}, "structure": {"cell": {"a": 4.455, "c": 10.741}, "sites": [["Cm", "2d", "1/3", "2/3", 0.1606], ["Sn", "1a", 0, 0, 0], ["I", "2d", "1/3", "2/3", 0.6582]], "relaxed_in": "r²SCAN+rVV10", "before_relaxation": {"source": "a guess, made by putting other elements into another crystal's structure, with its cell estimated from like compounds, by learned potentials and a fit to DFT's volumes", "space_group": "P-3m1", "cell": {"a": 4.425, "c": 11.345}, "sites": [["Cm", "2d", "1/3", "2/3", 0.1548], ["Sn", "1a", 0, 0, 0], ["I", "2d", "1/3", "2/3", 0.6743]]}}, "notes_on_the_results": {"notes": ["Through its 3 I, Cm shares corners with 6 Cm (Cm–I–Cm 87°). That count leaves out Sn.", "The strongest bonds, judged by their lengths, form layers, and the shortest contact between those is I–I at 4.26 Å.", "The formation energy is relative to antiferromagnetic distorted double hcp Cm, grey Sn and solid I₂.", "Another structure of this formula, one built by analogy with a form of Sm₂SnI₂, in space group R-3m, lies 1 meV per atom below the crystal, which counts as a tie, and has nearly the same volume.", "The relaxed crystal is itself among the listed phases, one built by analogy with a form of Gd₂SnI₂.", "Spin–orbit coupling changes the gap by at most a third, and on average narrows the direct gaps by under a third of the least one, so the bands are taken not to be inverted by it.", "In r²SCAN+rVV10, a gap as narrow as this crystal's is often half the real one, or less."]}, "run_times": {"relaxation_and_ground_state": ["r²SCAN+rVV10 single point, 5 runs (5 atoms, spin-polarised): from 25 s (50 k-points) to 34 s (300 k-points, light settings) on 4 vCPUs, summing to 2.4 min.", "r²SCAN+rVV10 single point, 7 runs (10 atoms, spin-polarised, light settings): from 18 s (150 k-points) to 43 s (200 k-points) on 16 vCPUs (Intel Xeon), summing to 3.3 min.", "r²SCAN+rVV10 relaxation, 5 runs (spin-polarised): from 35 s (5 atoms, 576 k-points, 3 steps) to 2.8 min (10 atoms, 288 k-points, 2 steps) on 16 vCPUs (Intel Xeon), summing to 7.6 min.", "r²SCAN+rVV10 single point with band energies, 4 runs (10 atoms, spin-polarised): from 30 s (36 k-points, bands at 13 k-points) to 78 s (288 k-points, bands at 92 k-points) on 16 vCPUs (Intel Xeon), summing to 4.0 min.", "r²SCAN+rVV10+SOC single point with band energies, 2 runs (10 atoms, 36 k-points): 8.1 min (bands at 13 k-points) and 29 min (with a search for the band edges over many further k-points) on 16 vCPUs (Intel Xeon).", "Together these used 14 vCPU-hours."]}}